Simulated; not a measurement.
{"material": "amorphous SiO₂/largely crystalline HfO₂ with an oxide layer of Pm", "family": "dipole layers between amorphous silica and largely crystalline hafnia", "design": {"dopant": "Pm", "codopant": null, "share": 50}, "added_cations_1e14_per_cm2": {"Pm": 7.26}, "method": "Learned potentials made this structure. NEP89 quenched the two films, and PET-MAD relaxed them, and then, with every mass set to 25 u, melted the middle of the stack at 5000 K, held it at 3200 K for 4.5 ps, cooled it to 1400 K in 9 ps and then to 100 K, and relaxed it. r²SCAN in our DFT code at 500 eV (PAW, Γ point, dipole correction) then relaxed it for up to 12 steps, towards 0.12 eV/Å. Atoms tagged 0 stayed where the potentials put them, and those tagged 2 moved as one body. The undoped stacks' and crystalline oxides' values were calculated beforehand in our DFT code, with the same PAW files. A threshold shift is the vacuum step of a blank, which is the same stack with a layer of HfO₂, less this stack's. The learned potential is poor for open 4f shells, so it melted La in place of Pm, and only the DFT relaxation tells the two apart. There Pm is trivalent, with its 4f electrons held in the core, so their levels are left out of the gap.", "check_against_measurements": "This method missed its check: for six elements, differences between mean shifts were 0.32 V off, where 0.25 was allowed and predicting no change gives 0.44. That supports a large change's direction, and not its size. The other quantities are unchecked. No measured shift was compared for Pm.", "limits": "There is no silicon channel, gate metal or fixed charge, and the layer was put at the interface by hand. The potentials have no explicit long-range electrostatics. PET-MAD's energies favour large dipoles more than r²SCAN's do, so it probably exaggerates differences between layers. The slab's free faces can set its gap. The melt's height is fixed by an assumed volume for each oxide, which the added thickness mostly repeats.", "note": "This is one small glass. Its step scatters from glass to glass by 0.6 to 1.2 V, depending on the layer, so only the mean of many is a prediction. A state's shares are as our DFT code divides it among the atoms, and another division would give other shares.", "caution": "Some of these results are doubtful; see the notes after them.", "zero_of_the_shifts": "The blank only adds HfO₂ to HfO₂, which should shift nothing, yet its vacuum step lies 0.26 ± 0.05 V from that of the stack with no layer, for an unknown cause. So the zero of these shifts is unsure by about that much, and those from the blank were mostly more negative than the measured ones.", "threshold_shift_of_all_cells_V": {"mean": -0.532, "standard_error": 0.08, "cells": 127, "mean_from_the_stack_with_no_layer": -0.267}, "r2SCAN": {"vacuum_step_hafnia_less_silica_eV": -0.091, "slab_gap_eV": 3.889, "highest_filled_state_shares": {"O": 0.95, "Si": 0.0, "Hf": 0.05, "Pm": 0.0}, "lowest_empty_state_shares": {"O": 0.69, "Si": 0.23, "Hf": 0.01, "Pm": 0.07}, "threshold_shift_V": -1.589, "largest_force_left_eV_per_angstrom": 0.112, "dopants": {"Pm": {"effective_coordination_number": 5.44, "oxygen_bond_angstrom": 2.379, "share_of_its_oxygens_on_Si": 0.57, "share_of_its_oxygens_on_Hf": 0.47}}, "Si_O_Si_bridges": 40, "oxygens_on_one_Si": 16, "O_O_bonds": 0}, "structure_from_the_learned_potentials": {"cell_angstrom": [10.5, 10.5, 29.0], "elements": "O O Si O O Si O Si Si O O O Si O O O O O O O O O O Si O O O O O Si Si O Si Si O O O O Si O O O O Si Si O Si Si Si O O Si Si O Si O O O Si O O O Si O Si O O Si O O O Si O O Hf O O O Hf O Hf O O O O O O Hf O O Hf O O O O O Hf O Hf O Hf O Hf O Hf Hf O Hf Hf Hf O Hf O O Hf O O Hf O Hf O Hf O O O O O O O O Hf Hf O Hf O O O O Hf O Hf O O O O Pm Pm O O Pm O O Pm O O Pm O O Pm O O O Pm Pm", "tags": "10111001000001111011110001100110010111100010001010000010110100100001101012122121121112211211112112221122221222212121212211221221111211122221121211111111111111111111", "positions_angstrom": [[7.135, 8.332, 11.442], [4.267, 9.809, 8.701], [4.744, 3.035, 13.33], [2.504, 1.169, 18.664], [2.152, 0.391, 13.805], [1.011, 0.326, 6.654], [6.202, 9.382, 6.781], [4.768, 1.076, 11.105], [4.406, 6.244, 7.123], [1.91, 1.123, 5.553], [3.037, 5.492, 7.514], [6.726, 3.792, 5.093], [10.164, 8.204, 6.541], [1.134, 6.523, 9.894], [9.36, 9.445, 10.528], [3.392, 2.849, 14.171], [8.578, 2.293, 14.644], [7.624, 4.59, 7.511], [1.652, 9.464, 10.225], [6.344, 8.729, 13.917], [5.048, 4.61, 13.033], [3.328, 0.891, 10.28], [8.337, 10.475, 7.772], [10.288, 6.881, 9.083], [7.386, 8.302, 8.82], [1.953, 4.053, 9.295], [4.33, 2.499, 11.812], [5.408, 3.419, 7.375], [9.9, 5.67, 8.077], [1.096, 9.656, 14.005], [6.389, 7.624, 12.754], [10.489, 1.35, 7.36], [3.357, 1.663, 6.079], [1.672, 5.111, 10.533], [8.288, 2.269, 6.44], [0.527, 4.439, 11.46], [3.035, 5.354, 11.399], [0.633, 3.039, 14.626], [8.194, 8.335, 10.251], [9.252, 4.658, 5.589], [2.946, 2.609, 7.36], [0.332, 9.541, 5.928], [1.957, 8.572, 14.829], [2.288, 4.052, 7.689], [7.985, 3.82, 6.121], [8.599, 2.178, 9.075], [7.354, 2.364, 10.158], [4.647, 9.438, 7.16], [2.759, 10.218, 9.278], [0.233, 6.815, 5.906], [1.908, 10.267, 7.878], [6.268, 4.406, 8.364], [8.918, 1.454, 7.678], [4.84, 5.424, 5.757], [9.605, 3.505, 14.892], [10.433, 8.205, 8.156], [0.543, 9.045, 12.566], [6.678, 3.865, 9.825], [7.622, 9.087, 7.435], [9.07, 6.923, 10.204], [4.16, 0.255, 6.307], [5.475, 5.844, 8.331], [0.359, 9.87, 11.171], [4.175, 7.852, 6.913], [10.364, 5.351, 6.545], [8.543, 8.26, 6.382], [1.026, 4.237, 6.688], [3.945, 5.801, 12.723], [4.877, 7.111, 12.359], [4.233, 2.712, 5.163], [6.099, 1.324, 10.114], [5.255, 3.833, 5.778], [0.491, 5.961, 18.154], [6.703, 0.784, 23.846], [6.941, 2.502, 19.799], [6.706, 4.284, 23.856], [1.452, 0.782, 23.847], [8.563, 9.437, 18.292], [2.748, 9.525, 23.478], [4.182, 7.919, 16.402], [7.041, 5.998, 19.827], [9.473, 2.532, 22.087], [5.433, 0.777, 20.262], [9.278, 4.252, 16.315], [4.288, 0.75, 16.443], [9.145, 7.784, 23.899], [6.751, 6.031, 21.895], [4.604, 4.507, 18.159], [5.576, 4.409, 20.136], [6.748, 9.534, 21.889], [1.703, 5.779, 19.744], [0.457, 0.78, 20.258], [2.841, 4.053, 19.552], [5.651, 7.773, 20.242], [6.752, 2.541, 21.893], [5.822, 6.224, 18.168], [9.434, 4.106, 18.39], [1.5, 6.028, 21.895], [2.75, 2.528, 23.48], [6.704, 7.785, 23.848], [7.195, 9.577, 19.816], [7.971, 0.843, 20.106], [8.0, 9.531, 23.473], [4.22, 9.527, 22.087], [0.086, 0.782, 22.373], [8.001, 2.53, 23.477], [9.117, 7.728, 16.334], [8.0, 6.031, 23.48], [2.749, 6.026, 23.482], [0.085, 7.781, 22.374], [3.893, 7.778, 23.905], [4.415, 0.567, 18.507], [3.898, 4.276, 23.907], [8.127, 4.224, 20.035], [5.334, 7.778, 22.377], [3.219, 6.441, 18.598], [4.222, 6.029, 22.094], [9.167, 9.678, 16.388], [1.452, 7.778, 23.85], [0.089, 4.282, 22.377], [0.286, 4.269, 20.212], [1.402, 9.657, 19.549], [9.145, 0.779, 23.898], [9.472, 9.532, 22.081], [7.318, 6.376, 13.179], [3.893, 0.773, 23.9], [1.502, 2.538, 21.893], [5.847, 9.596, 18.22], [0.596, 7.777, 20.114], [10.282, 10.192, 14.79], [4.65, 7.89, 18.374], [5.339, 4.281, 22.381], [3.329, 9.299, 19.121], [1.461, 2.543, 19.728], [0.518, 2.861, 18.003], [4.225, 2.531, 22.093], [1.498, 9.529, 21.891], [9.148, 4.279, 23.901], [5.334, 0.779, 22.375], [8.262, 7.698, 20.046], [9.614, 7.592, 18.497], [1.456, 4.281, 23.855], [7.57, 10.48, 15.599], [9.473, 6.031, 22.091], [8.07, 2.628, 18.081], [4.219, 9.593, 14.7], [8.616, 4.855, 11.874], [8.389, 5.936, 18.164], [0.519, 9.152, 17.836], [2.276, 6.532, 16.056], [0.282, 0.93, 11.483], [7.965, 2.519, 11.626], [7.595, 0.548, 13.294], [5.966, 2.183, 13.928], [9.211, 4.776, 13.942], [1.677, 2.404, 12.493], [3.022, 6.044, 13.988], [3.147, 4.322, 16.792], [2.257, 2.315, 16.207], [5.29, 2.492, 18.345], [5.983, 4.369, 16.479], [5.178, 0.048, 12.243], [7.556, 5.935, 15.75], [6.63, 2.173, 16.268]]}, "structure_after_r2SCAN": {"cell_angstrom": [10.5, 10.5, 29.0], "elements": "O O Si O O Si O Si Si O O O Si O O O O O O O O O O Si O O O O O Si Si O Si Si O O O O Si O O O O Si Si O Si Si Si O O Si Si O Si O O O Si O O O Si O Si O O Si O O O Si O O Hf O O O Hf O Hf O O O O O O Hf O O Hf O O O O O Hf O Hf O Hf O Hf O Hf Hf O Hf Hf Hf O Hf O O Hf O O Hf O Hf O Hf O O O O O O O O Hf Hf O Hf O O O O Hf O Hf O O O O Pm Pm O O Pm O O Pm O O Pm O O Pm O O O Pm Pm", "tags": "10111001000001111011110001100110010111100010001010000010110100100001101012122121121112211211112112221122221222212121212211221221111211122221121211111111111111111111", "positions_angstrom": [[7.187, 8.527, 11.412], [4.267, 9.809, 8.701], [4.723, 3.134, 13.168], [2.601, 1.277, 18.253], [2.209, 0.46, 13.608], [1.011, 0.326, 6.654], [6.202, 9.382, 6.781], [4.742, 1.153, 11.0], [4.406, 6.244, 7.123], [1.91, 1.123, 5.553], [3.037, 5.492, 7.514], [6.726, 3.792, 5.093], [10.164, 8.204, 6.541], [1.14, 6.531, 9.865], [9.421, 9.474, 10.409], [3.341, 2.981, 13.949], [8.55, 2.242, 14.521], [7.624, 4.59, 7.511], [1.707, 9.41, 10.206], [6.204, 8.736, 13.779], [5.091, 4.687, 12.879], [3.303, 0.936, 10.204], [8.337, 10.475, 7.772], [10.288, 6.881, 9.083], [7.386, 8.302, 8.82], [1.931, 4.039, 9.275], [4.319, 2.594, 11.646], [5.408, 3.419, 7.375], [9.9, 5.67, 8.077], [1.138, 9.753, 13.894], [6.379, 7.669, 12.606], [10.489, 1.35, 7.36], [3.357, 1.663, 6.079], [1.64, 5.107, 10.499], [8.288, 2.269, 6.44], [0.466, 4.432, 11.381], [3.017, 5.329, 11.32], [0.629, 2.987, 14.375], [8.234, 8.386, 10.225], [9.252, 4.658, 5.589], [2.946, 2.609, 7.36], [0.332, 9.541, 5.928], [2.014, 8.664, 14.681], [2.288, 4.052, 7.689], [7.985, 3.82, 6.121], [8.599, 2.178, 9.075], [7.352, 2.378, 10.133], [4.647, 9.438, 7.16], [2.762, 10.211, 9.268], [0.233, 6.815, 5.906], [1.908, 10.267, 7.878], [6.268, 4.406, 8.364], [8.918, 1.454, 7.678], [4.84, 5.424, 5.757], [9.6, 3.441, 14.662], [10.433, 8.205, 8.156], [0.5, 9.123, 12.502], [6.708, 3.9, 9.825], [7.622, 9.087, 7.435], [9.062, 6.934, 10.199], [4.16, 0.255, 6.307], [5.475, 5.844, 8.331], [0.394, 9.912, 11.088], [4.175, 7.852, 6.913], [10.364, 5.351, 6.545], [8.543, 8.26, 6.382], [1.026, 4.237, 6.688], [3.981, 5.868, 12.568], [4.928, 7.119, 12.056], [4.233, 2.712, 5.163], [6.086, 1.363, 10.011], [5.255, 3.833, 5.778], [0.641, 6.053, 17.763], [6.803, 0.838, 23.496], [7.017, 2.544, 19.457], [6.806, 4.337, 23.506], [1.552, 0.836, 23.497], [8.72, 9.552, 18.018], [2.847, 9.578, 23.128], [4.217, 8.031, 16.14], [7.146, 6.046, 19.478], [9.573, 2.585, 21.737], [5.514, 0.847, 19.912], [9.371, 4.3, 16.035], [4.354, 0.868, 16.102], [9.245, 7.837, 23.549], [6.851, 6.084, 21.545], [4.717, 4.576, 17.802], [5.665, 4.48, 19.776], [6.848, 9.587, 21.539], [1.794, 5.827, 19.395], [0.581, 0.828, 19.902], [2.929, 4.111, 19.216], [5.755, 7.83, 19.909], [6.852, 2.594, 21.543], [5.939, 6.304, 17.804], [9.51, 4.114, 18.077], [1.6, 6.082, 21.545], [2.85, 2.581, 23.13], [6.804, 7.838, 23.498], [7.292, 9.64, 19.488], [8.056, 0.904, 19.799], [8.099, 9.584, 23.123], [4.32, 9.58, 21.737], [0.186, 0.835, 22.023], [8.1, 2.583, 23.127], [9.055, 7.796, 16.013], [8.1, 6.084, 23.13], [2.849, 6.079, 23.132], [0.185, 7.834, 22.024], [3.993, 7.831, 23.555], [4.491, 0.624, 18.165], [3.998, 4.33, 23.557], [8.21, 4.256, 19.711], [5.434, 7.832, 22.027], [3.329, 6.515, 18.29], [4.322, 6.082, 21.744], [9.063, 9.746, 16.085], [1.552, 7.831, 23.5], [0.189, 4.335, 22.027], [0.373, 4.321, 19.846], [1.484, 9.678, 19.212], [9.244, 0.832, 23.548], [9.571, 9.586, 21.731], [7.368, 6.442, 12.968], [3.992, 0.826, 23.55], [1.602, 2.591, 21.543], [5.949, 9.666, 17.887], [0.672, 7.811, 19.789], [10.379, 10.345, 14.717], [4.762, 7.958, 18.072], [5.439, 4.334, 22.031], [3.419, 9.384, 18.807], [1.564, 2.596, 19.378], [0.624, 2.915, 17.641], [4.325, 2.584, 21.743], [1.598, 9.582, 21.541], [9.248, 4.332, 23.55], [5.434, 0.832, 22.025], [8.352, 7.751, 19.679], [9.72, 7.642, 18.143], [1.555, 4.334, 23.505], [7.449, 10.523, 15.316], [9.572, 6.084, 21.741], [8.14, 2.647, 17.733], [4.191, 9.673, 14.523], [8.595, 4.868, 11.702], [8.514, 5.951, 17.84], [0.636, 9.122, 17.512], [2.402, 6.666, 15.89], [0.374, 0.984, 11.278], [7.951, 2.529, 11.598], [7.388, 0.595, 13.131], [5.926, 2.255, 13.762], [9.129, 4.692, 13.718], [1.685, 2.433, 12.365], [3.093, 6.194, 13.828], [3.214, 4.414, 16.49], [2.319, 2.432, 15.962], [5.371, 2.548, 18.003], [6.093, 4.411, 16.147], [5.166, 0.139, 12.147], [7.717, 5.895, 15.47], [6.635, 2.22, 16.009]]}, "notes_on_the_results": {"known_limit": "Where our DFT code holds a lanthanide's 4f shell in the core, it uses pslibrary's PAW files with an added f projector. That projector was set by agreement with VASP, so a repeat in VASP isn't wholly independent. "}, "run_times": ["melt and quench of 2 cells with the learned potential PET-MAD, 64 runs (164 atoms): 2,072 to 5,028 s each on 4 vCPUs (AMD EPYC, Intel Xeon).", "r²SCAN relaxation in our DFT code, 128 runs (164 atoms): 156 to 1,005 s each on 16 vCPUs (AMD EPYC, Intel Xeon).", "HSE06 single point in our DFT code, 4 runs (164 atoms): 430 to 716 s each on 16 vCPUs (AMD EPYC, Intel Xeon)."]}